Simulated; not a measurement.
{"formula": "LaZnInS3", "space_group": "Pnma", "property": "relaxed structure and formation energy", "method": {"name": "r²SCAN", "program": "dft", "known_error": "On compounds other than oxides and halides in our tests, it missed measured formation enthalpies by 0.06 eV per atom and volumes by 1.6% on average. Its competing phases and elements may have used any of our builds. Put on one zero, their energies agreed within 0.13 meV per atom in nine of ten, but about one magnetic run in fifty ended in another state."}, "notes": ["A learned potential took the relaxation's first steps, and DFT finished it. No distortion of lower symmetry was looked for, except any that an order of spins or orbitals brings, so the crystal may be unstable against one.", "The hull is built from a list of measured and predicted phases of these elements, in the same method. Most of those were relaxed by a learned potential and then loosely by DFT, which in a few left the potential's cell as it was.", "A label such as S1 counts that element's sites, in the structure's order.", "Our list of phases has no other structure of this formula, so none was compared.", "The gap in r²SCAN is typically 20 to 30% too narrow, by our tests."], "structure": {"cell": {"a": 11.442, "b": 4.228, "c": 12.042}, "sites": [["La", "4c", 0.0188, 0.25, 0.1733], ["Zn", "4c", 0.2494, 0.25, 0.805], ["In", "4c", 0.1583, 0.25, 0.5199], ["S", "4c", 0.1074, 0.25, 0.9407], ["S", "4c", 0.2815, 0.25, 0.2072], ["S", "4c", 0.4481, 0.25, 0.8387]], "relaxed_in": "r²SCAN", "before_relaxation": {"source": "a calculated one from the Open Quantum Materials Database", "space_group": "Pnma", "cell": {"a": 11.413, "b": 4.24, "c": 12.018}, "sites": [["La", "4c", 0.0182, 0.25, 0.1744], ["Zn", "4c", 0.2493, 0.25, 0.8025], ["In", "4c", 0.1623, 0.25, 0.5137], ["S", "4c", 0.1062, 0.25, 0.9411], ["S", "4c", 0.2815, 0.25, 0.2042], ["S", "4c", 0.4499, 0.25, 0.8393]]}}, "values": {"formation_energy_eV_per_atom": -1.393, "energy_above_hull_meV_per_atom": 100, "cohesive_energy_eV_per_atom": 4.17, "band_gap_eV": 1.39, "gap_is_direct": true, "least_direct_gap_eV": 1.39, "density_g_per_cm3": 4.74, "volume_Å3_per_atom": 24.27, "magnetic_order": "none", "dimensions_of_bonding": 3, "is_polar": false, "nearest_neighbours_Å": {"Zn–S": 2.31, "La–S": 2.9, "In–S": 2.95}, "neighbours": {"La": "7 S at 2.90 to 3.07 Å", "Zn": "4 S (2 at 2.31 and 2 at 2.45 Å) and 3 In (2 at 3.50 and 1 at 3.59 Å) [ZnS₄ tetrahedron, angles 103 to 125°]", "In": "5 S (1 at 2.95, 2 at 3.17 and 2 at 3.27 Å) and 3 Zn (2 at 3.50 and 1 at 3.59 Å) [2 more S at 3.55 Å]", "S1": "1 Zn at 2.31 Å and 3 La (2 at 2.90 and 1 at 2.98 Å)", "S2": "2 Zn at 2.45 Å (120° apart), 2 La at 3.03 and 3.07 Å and 2 In at 3.17 Å", "S3": "1 Zn at 2.31 Å, 2 La at 2.93 Å and 3 In (1 at 2.95 and 2 at 3.27 Å)"}, "shortest_distances_of_other_pairs_Å": {"La–Zn": 3.74}, "lowest_mixture_of_other_formulas": [{"formula": "La2S3", "space_group": "Pnma", "share_of_atoms": 0.417, "formation_energy_eV_per_atom": -2.517, "structure_is_from": "the Materials Project"}, {"formula": "ZnS", "space_group": "F-43m", "share_of_atoms": 0.333, "formation_energy_eV_per_atom": -0.982, "structure_is_from": "the Materials Project"}, {"formula": "InS", "space_group": "P6_3/mmc", "share_of_atoms": 0.167, "formation_energy_eV_per_atom": -0.707, "structure_is_by_analogy": true}, {"formula": "In", "share_of_atoms": 0.083}], "energy_above_that_mixture_meV_per_atom": 100}, "notes_on_the_results": {"notes": ["Through its 7 S, La shares edges with 4 La, 4 Zn and 3 In, and corners with 2 La, 1 Zn and 4 In. Through its 4 S, Zn shares edges with 4 La and 1 In, and corners with 1 La, 2 Zn (Zn–S–Zn 120°) and 5 In. Through its 5 S, In shares edges with 3 La, 1 Zn and 4 In, and corners with 4 La and 5 Zn.", "The formation energy is relative to double hcp La, hcp Zn, tetragonal In and orthorhombic S₈.", "The InS in the mixture lies 5 meV per atom below a measured form, which is in space group Pnnm (COD 1540925).", "No moments survive from a start with parallel spins.", "The band gap is direct, at Γ."]}, "run_times": {"relaxation_and_ground_state": ["The learned potential PET-MAD, first guess at the structure, which DFT may not use (24 atoms): 15 s on 4 vCPUs (Intel Xeon).", "r²SCAN single point (24 atoms, 20 k-points, spin-polarised): 31 s on 4 vCPUs (AMD EPYC).", "r²SCAN relaxation, 2 runs (24 atoms): 15 s (84 k-points, 2 steps) and 16 s (20 k-points, 7 steps) on 16 vCPUs (AMD EPYC).", "r²SCAN single point with band energies (24 atoms, 20 k-points, bands at 54 k-points): 20 s on 16 vCPUs (AMD EPYC).", "r²SCAN single point with band energies (24 atoms, 20 k-points, bands at 4 k-points): 19 s on 4 vCPUs (AMD EPYC).", "Together these used 18 vCPU-minutes."]}}